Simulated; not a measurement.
{"formula": "Lu2CoAl3", "space_group": "P6_3/mmc", "property": "surface energy and work function", "of": {"face": "(0 0 0 1)", "terminations": ["Lu, with Co at 0.49 Å beneath it as cut", "3 Al, with Lu at 1.63 Å beneath it as cut"]}, "method": {"name": "r²SCAN on a slab", "program": "dft", "known_error": "In our r²SCAN tests on four faces of Fe and Ni, work functions were 0.25 to 1.0 eV too low, and Fe's mean surface energy matched measurement; other magnets' are untested."}, "notes": ["The slab was started in the crystal's magnetic order, and no other was tried at the face.", "The surface stress is rough: in our test on one face of a metal, it went from 0.8 to 1.9 N/m with the mesh and the thickness.", "The moments are sizes, for each element's outermost atoms, however deep those lie. Each is within a sphere whose radius is about 0.4 of its atom's shortest bond, so a change in that bond at the face changes the value by that alone.", "The cut breaks 36.0 Lu–Al (3.05 to 3.15 Å), 12.0 Co–Al (2.61 to 2.62 Å) and 4.0 Lu–Lu (3.27 Å) bonds per nm², for the two new faces together.", "The slab's two sides differ, so its energy and stress are their means, and any pair of numbers is in the order of the terminations.", "The slab is bare and stoichiometric. A learned potential (PET-OMat) chose its cut and starting positions, from which r²SCAN relaxed it, with its middle held. A reconstruction may have been missed, and no other thickness was tried.", "The remaining notes are on the crystal's structure and ground state.", "r²SCAN can give a metal moments that are too large, or that the real one lacks, and can choose the wrong order."], "caution": "The crystal's structure or ground state is in some doubt; see the notes after the results.", "structure": {"cell": {"a": 5.376, "c": 8.494}, "sites": [["Lu", "4f", "1/3", "2/3", 0.0576], ["Co", "2a", 0, 0, 0], ["Al", "6h", 0.8361, 0.6722, 0.25]], "relaxed_in": "r²SCAN", "starting_structure": "a calculated one from the Materials Project", "slab": {"atoms": 48, "thickness_A": 17.0, "surface_cell": {"a": 5.36, "b": 9.33, "gamma": 90.0}}}, "values": {"mean_surface_energy_J_per_m2": 1.8, "work_function_eV": [3.46, 4.62], "mean_tensile_surface_stress_averaged_over_directions_N_per_m": 1.8, "outer_atoms_move_out_from_slab_middle_A": [{"Lu": 0.1}, {"Al": -0.05}], "moment_within_spheres_of_topmost_atoms_μB": [{"Co": 1.57}, {"Co": 1.12}], "their_moment_within_spheres_in_the_crystal_μB": [{"Co": 1.11}, {"Co": 1.11}]}, "ground_state": {"method": "r²SCAN", "program": "dft", "energy_above_hull_meV_per_atom": 0, "magnetic_order": "antiferromagnetic"}, "notes_on_the_results": {"notes": ["Another cut of this face gives 1.9 J/m², as the mean of its two sides.", "The remaining notes are on the crystal's structure and ground state.", "Learned potentials relaxed some other structures of this formula and put them higher, and DFT didn't calculate them, so one may still be lower.", "A non-collinear magnetic order, of which none was calculated, is likely to be lower.", "In its magnetic order, a distortion strains the crystal by up to 0.2%, which is averaged out in the structure that is given."]}, "run_times": {"this_property": ["The learned potential PET-OMat, first guess at the structure, which DFT may not use (24 atoms): 9 s on 4 vCPUs (AMD EPYC).", "The learned potential PET-OMat, screening and relaxations of candidate slabs, 3 runs (at most 96 atoms): from 78 s (1 face) to 2.9 min (8 faces) on 16 vCPUs, summing to 5.8 min.", "r²SCAN relaxation in a fixed cell, 7 runs (spin-polarised, cell with vacuum): from 2.8 min (48 atoms, 35 k-points, 5 steps) to 15 min (72 atoms, 16 k-points, 6 steps) on 16 vCPUs (AMD EPYC), summing to 66 min.", "r²SCAN relaxation in a fixed cell (96 atoms, 16 k-points, spin-polarised, cell with vacuum, 5 steps): 11 min on 32 vCPUs (AMD EPYC).", "r²SCAN single point, 11 runs (spin-polarised): from 54 s (24 atoms, 539 k-points) to 19 min (72 atoms, 36 k-points, cell with vacuum) on 16 vCPUs (AMD EPYC), summing to 85 min.", "r²SCAN single point (96 atoms, 36 k-points, spin-polarised, cell with vacuum): 13 min on 32 vCPUs (AMD EPYC).", "Together these used 55 vCPU-hours.", "These runs were for 8 cuts of its faces together."]}}